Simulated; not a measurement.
{"title": "On fluorinated bixbyite In₂O₃(111), with 3.4 F per nm², one In atom takes 3 hfac in exchange for the surface's halide", "sort": "ligand exchange", "process": "A model of a step in thermal atomic layer etching. Materials and reagents are varied systematically, so this pair needn't be a known or workable etch.", "surface": "fluorinated bixbyite In₂O₃(111), with 3.4 F per nm². The reacting atom is one of the top In atoms, chosen for its bonds to F. It starts with 3 O and 3 F as neighbours, of which no F is terminal.", "notation": "Each energy is that of its equation's right side less the left, so it's negative where energy is released. What isn't in square brackets is a gas. hfac is hexafluoroacetylacetonate.", "series": [{"series": "On fluorides and fluorinated surfaces, a metal atom takes 3 hfac in exchange for the surface's halide", "what_changes": "the surface", "here": "fluorinated bixbyite In₂O₃(111), with 3.4 F per nm²"}, {"series": "On fluorinated bixbyite In₂O₃(111), with 3.4 F per nm², one In atom takes 3 of an anionic ligand in exchange for the surface's halide", "what_changes": "the ligand", "here": "hfac"}, {"series": "On fluorinated bixbyite In₂O₃(111), with 3.4 F per nm², one In atom takes one hfac after another", "what_changes": "their number", "here": 3}, {"series": "On fluorides and fluorinated surfaces, a metal atom takes as many hfac as its valence", "what_changes": "the surface", "here": "fluorinated bixbyite In₂O₃(111), with 3.4 F per nm²"}], "method": {"slab": "The slab was cut from the bulk crystal, with 3 trilayers, of which the lowest is held. Some of the top layer's O were each exchanged for two F, at places that were sought with the learned potential PET-MAD and ranked in r²SCAN+rVV10. Its back has the same ending, which is held too. For this record DFT relaxed all but the 43 held atoms of the slab's 126 (In₄₈O₆₆F₁₂), in a periodic cell of 14.32 by 14.32 Å at 120° (1.78 nm²) that is 27.5 Å high.", "dft": "Plane-wave PAW DFT in our DFT code, with a cutoff of 570 eV (around which the plane waves fade out), a 2×2 mesh of k-points shifted from Γ by 0.5 and 0.5 of a step, Gaussian smearing of 0.02 eV and a dipole correction. Each gas is one molecule in a box, at the same cutoff. Structures were converged on r²SCAN+rVV10's own forces, to 0.03 eV/Å unless a doubt says otherwise, by our optimiser, in which a learned potential only chooses the next point. Each energy is then a single point with a search for lower electronic states, magnetic ones included. The values in HSE06-D3(BJ), rev-vdW-DF2, RPBE and ωB97M-V are such single points on r²SCAN+rVV10's structures, and not those methods' own minima or saddles. RPBE has no dispersion term, so can put a state that dispersion binds, as it does a large adsorbed molecule, far too high.", "search": "Each changed surface was searched with the potential PET-MAD-S 1.6, learned from r²SCAN without spin, with D3(BJ) added, in 528 to 576 relaxations from random starts, short hot dynamics, ligands placed anew and hops of anions. Only forms in which every ligand is whole and bonded to the reacting atom, and no other metal atom has moved by over 1.6 Å, were counted. Those counts include a deeper search, from new starts and with more moves of anions, for the surface with 2 hfac on its In atom and 2 F fewer, the surface with 3 hfac on its In atom and 3 F fewer and the surface without its In atom and 3 F. The vacancy was also searched without the limit on moves, which gained 0.1 eV at most. More starts were then made from these states' forms and their relatives' (with other ligands, or more or fewer, on this slab or a like one), and most were first relaxed and ranked with a second learned potential. Such a start led DFT to the given form of [the surface with 3 hfac on its In atom and 3 F fewer]. This record's counts and times leave out that ranking, and the starts that weren't kept. Molecules' shapes and spins were searched with the learned potential OrbMol-v2. DFT relaxed the lowest one or few of each, and its own lowest is given. A lower form may exist."}, "known_errors": ["This sort missed our check against the temperatures at which chlorosilanes and TiCl₄ begin to etch fluoride powders, which tests only an order. Over 17 cases, the energy of an atom's whole removal from one flat face in r²SCAN+rVV10 put 28 of 38 like pairs (74%) in the measured order, where the mark was 75% and chance gives 50%. Those cases rest on seven slabs, and no other ligand or sort of surface was tested.", "A search with twice the effort and another seed led DFT to a form of one of the changed surfaces over 0.1 eV lower in 11 of 46 repeated cases (by up to 1.33 eV). Those repeats were made without any deeper search. On halides, slabs with 1.5 to 2.1 times the atoms changed 12 cases' energies by 0.076 eV on average (2.1% of their mean size), and by at most 0.22. VASP, on the same structures and where it found the same total moments, changed 26 cases' energies by 0.035 eV on average (1.3% of their mean size), and by at most 0.18. A finer k-mesh changed 24 cases' energies by 0.007 eV on average (0.2% of their mean size), and by at most 0.08.", "With two or more ligands on the atom, one search alone can miss a far lower form. ", "Molecules and crystals passed our check of the changes between like cases, against measured or tabulated enthalpies, which include the vibrations that these energies lack. r²SCAN+rVV10's mean errors, with their shares of the enthalpies' mean size, were 0.17 eV (5%) for 19 sublimations of halides, 0.10 eV (9%) for 13 gaseous dimers and adducts, 0.31 eV (33%) for 9 gas reactions that each exchange two to four F for Cl (half of it from InF₃ alone) and 0.33 eV (35%) for 4 reactions that form gaseous acetylacetonates. In the first two groups its values mostly lie above the enthalpies. On r²SCAN+rVV10's structures the four shares were 4, 8, 50 and 52% in HSE06-D3(BJ); 11, 10, 39 and 46% in rev-vdW-DF2; 43, 42, 41 and 53% in RPBE; 4, 5, 35 and 24% in ωB97M-V.", "Energies are electronic ones, extrapolated to no smearing, with no zero-point, thermal or entropy terms and no spin–orbit coupling. They hold for this slab and coverage, and the slab's size wasn't varied for this case.", "These are differences between minima. No barrier was calculated, nor any decomposition of the ligands, and each gas is the one written molecule, though some would condense or form larger ones."], "values": [{"quantity": "energy to take up the last ligand from its acid", "definition": "[the surface with 2 hfac on its In atom and 2 F fewer] + Hhfac → [the surface with 3 hfac on its In atom and 3 F fewer] + HF", "eV": {"r²SCAN+rVV10": 0.67, "HSE06-D3(BJ)": 0.84, "rev-vdW-DF2": 0.89, "ωB97M-V": 0.53}}, {"quantity": "energy for the atom to leave with its ligands", "definition": "[the surface with 3 hfac on its In atom and 3 F fewer] → [the surface without its In atom and 3 F] + In(hfac)₃", "eV": {"r²SCAN+rVV10": 3.72, "HSE06-D3(BJ)": 3.11, "rev-vdW-DF2": 2.25, "ωB97M-V": 4.0}}, {"quantity": "energy for the atom to leave as its plain halide", "definition": "[the starting surface] → [the surface without its In atom and 3 F] + InF₃", "eV": {"r²SCAN+rVV10": 6.65, "HSE06-D3(BJ)": 6.17, "rev-vdW-DF2": 5.54, "RPBE": 3.88, "ωB97M-V": 6.68}, "agreement": "The 4 methods with dispersion agree on the sign, and span 1.14 eV, or 17% of r²SCAN+rVV10's value. RPBE, without dispersion, has the same sign as r²SCAN+rVV10."}, {"quantity": "energy of the whole removal from this site", "definition": "[the starting surface] + 3 Hhfac → [the surface without its In atom and 3 F] + In(hfac)₃ + 3 HF", "eV": {"r²SCAN+rVV10": 4.6, "HSE06-D3(BJ)": 4.26, "rev-vdW-DF2": 3.95, "RPBE": 3.0, "ωB97M-V": 4.62}, "agreement": "The 4 methods with dispersion agree on the sign, and span 0.67 eV, or 15% of r²SCAN+rVV10's value. RPBE, without dispersion, has the same sign as r²SCAN+rVV10."}], "notes": ["In the search for the surface with 2 hfac on its In atom and 2 F fewer, the learned potential met a form 1.47 eV below its own lowest, in which a ligand was no longer bonded to the reacting atom, and which DFT didn't calculate. That form was passed over, so the state may be metastable.", "With 2 hfac, 2 of the surface's own F have gone to new sites, and that state's energy includes this, on which the methods can differ much.", "In the search for the surface with 3 hfac on its In atom and 3 F fewer, the learned potential met a form 2.59 eV below the given one, in which a ligand was no longer bonded to the reacting atom, and which DFT didn't calculate (DFT met a form 1.01 eV lower in which a ligand was no longer bonded to the reacting atom). That form was passed over, so the state may be metastable.", "With 3 hfac, 2 of the surface's own F have gone to new sites, and that state's energy includes this, on which the methods can differ much.", "With 3 hfac, a ligand is mainly bonded to a neighbouring In atom."], "states": {"about": "All of these are r²SCAN+rVV10's, unless a key names another method. An atom's number is its place in the cell, and a bonded neighbour is any atom within about 1.3 times the sum of the covalent radii. A slab's gap and edges are those of the whole thin slab at its k-points, surface states and underside included, so they aren't the material's own. Those points omit Γ, so they can overstate even the slab's gap, and serve only to compare states. Where a molecule has no bound empty level, its LUMO is a state of its box. The dipole is the whole cell's, and is positive where its positive end is on top. Numbers differ from state to state. Positions are those of the reacting atom, its ligands and their bonded neighbours, or of the atoms around a vacancy, with the vacuum along +z.", "each": [{"state": "the starting surface", "formula": "In₄₈O₆₆F₁₂", "bonded_neighbours_Å": {"In102": "O85 2.11, O86 2.11, O84 2.11, F122 2.22, F123 2.22, F121 2.22"}, "bonds_that_tie_it_to_the_surface_Å": {"In102": [2.11, 2.11, 2.11, 2.22, 2.22, 2.22]}, "bader_charges_e": {"In102": 2.03}, "gap_eV": {"r²SCAN+rVV10": 1.99, "HSE06-D3(BJ)": 2.96}, "band_edges_from_the_vacuum_eV": {"r²SCAN+rVV10": {"highest_filled": -7.25, "lowest_empty": -5.26}, "HSE06-D3(BJ)": {"highest_filled": -7.94, "lowest_empty": -4.98}}, "dipole_e_Å": 0.04, "positions_Å": "O84 15.99 0.97 12.30; O85 14.33 -1.93 12.30; O86 12.65 0.96 12.30; In102 14.32 0.00 13.16; F121 14.38 1.89 14.32; F122 12.66 -0.89 14.32; F123 15.92 -0.99 14.32"}, {"state": "the surface with 2 hfac on its In atom and 2 F fewer", "formula": "In₄₈C₁₀H₂O₇₀F₂₂", "other_starts_relaxed_by_dft_lie_higher_by_eV": [0.0, 0.0, 0.15], "bonded_neighbours_Å": {"In102": "O86 2.08, O85 2.09, O84 2.09, O125 2.48, O139 2.51, F121 2.16"}, "bonds_that_tie_it_to_the_surface_Å": {"In102": [2.08, 2.09, 2.09, 2.16]}, "ligands'_bonds_to_metal_atoms_Å": ["hfac: O125–In102 2.48, O125–In109 2.26, O137–In109 2.22", "hfac: O139–In102 2.51, O139–In111 2.43, O151–In111 2.18"], "rise_from_its_starting_place_Å": 0.13, "bader_charges_e": {"In102": 1.99, "O125": -1.26, "O137": -1.25, "O139": -1.26, "O151": -1.24, "sum over the ligands": -1.6}, "gap_eV": {"r²SCAN+rVV10": 1.99, "HSE06-D3(BJ)": 2.95}, "dipole_e_Å": 0.05}, {"state": "the surface with 3 hfac on its In atom and 3 F fewer", "formula": "In₄₈C₁₅H₃O₇₂F₂₇", "other_starts_relaxed_by_dft_lie_higher_by_eV": [0.36, 0.72, 0.72, 1.13, 1.13, 1.21], "bonded_neighbours_Å": {"In102": "O84 2.07, O86 2.07, O85 2.08, O164 2.46"}, "bonds_that_tie_it_to_the_surface_Å": {"In102": [2.07, 2.07, 2.08]}, "ligands'_bonds_to_metal_atoms_Å": ["hfac: O152–In110 2.18, O164–In99 2.53, O164–In102 2.46, O164–In110 2.49"], "rise_from_its_starting_place_Å": 0.21, "bader_charges_e": {"In102": 1.94, "O124": -1.25, "O136": -1.24, "O138": -1.2, "O150": -1.25, "O152": -1.24, "O164": -1.25, "sum over the ligands": -2.37}, "gap_eV": {"r²SCAN+rVV10": 1.96, "HSE06-D3(BJ)": 2.91}, "band_edges_from_the_vacuum_eV": {"r²SCAN+rVV10": {"highest_filled": -7.08, "lowest_empty": -5.12}, "HSE06-D3(BJ)": {"highest_filled": -7.78, "lowest_empty": -4.87}}, "dipole_e_Å": 0.16, "positions_Å": "O84 15.93 0.97 12.41; O85 14.29 -1.82 12.42; O86 12.75 0.92 12.42; In96 13.96 6.05 13.02; In99 17.85 -0.03 13.02; In100 12.63 3.07 13.06; In102 14.36 0.03 13.37; In109 16.27 2.97 13.42; In110 15.83 -3.07 13.33; In111 10.89 0.20 13.36; O124 12.38 -1.05 14.69; C125 12.02 -1.60 15.82; C126 13.09 -2.40 16.59; F127 14.30 -2.27 16.02; F128 12.79 -3.70 16.63; F129 13.20 -1.97 17.86; C130 10.79 -1.66 16.41; C131 9.58 -1.08 15.94; C132 8.35 -1.13 16.86; F133 8.44 -0.07 17.69; F134 8.28 -2.23 17.60; F135 7.22 -0.99 16.16; O136 9.46 -0.30 14.96; H137 10.71 -2.25 17.31; O138 14.52 5.76 15.17; C139 14.86 5.09 16.14; C140 15.75 5.82 17.18; F141 14.96 6.32 18.14; F142 16.61 4.97 17.76; F143 16.43 6.81 16.62; C144 14.40 3.79 16.57; C145 14.09 2.64 15.91; C146 13.46 1.52 16.74; F147 13.57 1.68 18.05; F148 12.15 1.43 16.44; F149 14.01 0.33 16.42; O150 14.26 2.30 14.64; H151 14.33 3.71 17.65; O152 16.89 -3.96 15.02; C153 17.54 -3.45 15.95; C154 18.18 -4.48 16.90; F155 17.20 -4.87 17.76; F156 19.18 -4.00 17.63; F157 18.58 -5.56 16.24; C158 17.49 -2.09 16.39; C159 16.85 -1.04 15.81; C160 17.01 0.27 16.60; F161 16.48 0.15 17.83; F162 18.30 0.59 16.74; F163 16.40 1.30 16.00; O164 16.19 -0.99 14.67; H165 18.06 -1.87 17.28"}, {"state": "Hhfac", "formula": "C₅H₂O₂F₆", "bonded_neighbours_Å": {"H1": "O14 1.01"}, "bader_charges_e": {"H1": 0.65, "O14": -1.16}}, {"state": "HF", "formula": "HF", "bonded_neighbours_Å": {"H1": "F2 0.92"}, "bader_charges_e": {"H1": 0.72, "F2": -0.72}}, {"state": "the surface without its In atom and 3 F", "formula": "In₄₇O₆₆F₉", "other_starts_relaxed_by_dft_lie_higher_by_eV": [0.38, 0.4, 0.47], "bonded_neighbours_Å": {"O86": "In110 2.06, In61 2.08, In100 2.13", "O85": "In109 2.06, In59 2.08, In101 2.13", "O84": "In108 2.06, In60 2.08, In99 2.13", "F120": "In110 2.12, In101 2.21", "F121": "In109 2.12, In99 2.21", "In110": "O86 2.06, O92 2.15, O89 2.15, O117 2.16, F120 2.12", "In109": "O85 2.06, O91 2.15, O88 2.15, O119 2.16, F121 2.12", "In108": "O84 2.06, O90 2.15, O87 2.15, O118 2.16, F122 2.12"}, "gap_eV": {"r²SCAN+rVV10": 1.71, "HSE06-D3(BJ)": 2.71}, "dipole_e_Å": 0.43, "positions_Å": "O84 16.06 0.93 12.23; O85 14.26 -1.97 12.23; O86 12.65 1.04 12.23; In108 16.14 2.71 13.27; In109 15.75 -2.93 13.27; In110 11.07 0.22 13.27; F120 12.13 -1.15 14.48; F121 16.41 -1.32 14.48"}, {"state": "In(hfac)₃", "formula": "InC₁₅H₃O₆F₁₈", "bonded_neighbours_Å": {"In1": "O28 2.13, O16 2.13, O14 2.14, O30 2.14, O2 2.15, O42 2.15"}, "bader_charges_e": {"In1": 2.1, "O2": -1.2, "O14": -1.2, "O16": -1.2, "O28": -1.2, "O30": -1.2, "O42": -1.2}, "homo_lumo_gap_eV": {"r²SCAN+rVV10": 3.42, "HSE06-D3(BJ)": 4.27}, "positions_Å": "In1 10.68 10.70 10.83; O2 10.44 12.36 9.49; C3 10.12 12.26 8.27; C4 10.40 13.55 7.48; F5 11.72 13.82 7.52; F6 9.76 14.58 8.04; F7 10.03 13.47 6.20; C8 9.58 11.17 7.60; C9 9.29 9.96 8.22; C10 8.62 8.85 7.40; F11 8.39 9.21 6.13; F12 7.44 8.52 7.95; F13 9.39 7.76 7.39; O14 9.49 9.62 9.42; H15 9.35 11.28 6.55; O16 10.84 8.99 12.09; C17 10.13 8.74 13.10; C18 10.54 7.43 13.80; F19 10.44 6.41 12.95; F20 11.82 7.52 14.20; F21 9.79 7.16 14.88; C22 9.06 9.46 13.62; C23 8.60 10.65 13.06; C24 7.40 11.36 13.71; F25 7.74 12.60 14.08; F26 6.94 10.71 14.78; F27 6.40 11.45 12.82; O28 9.03 11.27 12.05; H29 8.56 9.08 14.49; O30 12.02 11.88 12.00; C31 13.19 12.23 11.66; C32 13.79 13.28 12.61; F33 15.03 13.65 12.25; F34 13.85 12.78 13.85; F35 13.02 14.37 12.64; C36 13.95 11.79 10.58; C37 13.52 10.81 9.69; C38 14.44 10.39 8.54; F39 14.69 9.08 8.59; F40 15.61 11.04 8.55; F41 13.83 10.66 7.37; O42 12.43 10.17 9.69; H43 14.92 12.22 10.43"}, {"state": "InF₃", "formula": "InF₃", "bonded_neighbours_Å": {"In1": "F4 1.92, F3 1.92, F2 1.92"}, "bader_charges_e": {"In1": 2.05, "F4": -0.68}}]}, "run_times": ["r²SCAN+rVV10 relaxation in our DFT code, with the learned potential PET-MAD choosing the steps, 21 runs (122 to 165 atoms): 87 to 2,392 s each on 16 vCPUs (AMD EPYC, AMD EPYC 9755, Intel Xeon).", "r²SCAN+rVV10 single point in our DFT code, with a search for lower electronic states, 21 runs (122 to 165 atoms): 194 to 1,283 s each on 16 vCPUs (AMD EPYC, AMD EPYC 9755, Intel Xeon).", "search for low forms with the learned potential PET-MAD and D3(BJ), 9 runs (122 to 165 atoms): 2,041 to 5,946 s each on 16 vCPUs (AMD EPYC, Intel Xeon).", "search for low forms with the learned potential PET-MAD and D3(BJ) (126 atoms): 1,986 s on 32 vCPUs (AMD EPYC).", "rev-vdW-DF2 single point in our DFT code, with a search for lower electronic states, 5 runs (122 to 165 atoms): 163 to 513 s each on 16 vCPUs (AMD EPYC, AMD EPYC 9755).", "RPBE single point in our DFT code, with a search for lower electronic states, 5 runs (122 to 165 atoms): 143 to 486 s each on 16 vCPUs (AMD EPYC, AMD EPYC 9755).", "HSE06-D3(BJ) single point in our DFT code, with a search for lower electronic states, 3 runs (122 to 152 atoms): 30 to 43 s each on one H200.", "ωB97M-V single point in our DFT code, with a search for lower electronic states, 3 runs (122 to 152 atoms): 99 to 137 s each on one H200.", "HSE06-D3(BJ) single point in our DFT code, with a search for lower electronic states, 2 runs (122 to 165 atoms): 34 to 47 s each on one H100.", "ωB97M-V single point in our DFT code, with a search for lower electronic states, 2 runs (122 to 165 atoms): 114 to 145 s each on one H100.", "search for a molecule's low forms with the learned potential OrbMol-v2, 4 runs (2 to 43 atoms): 16 to 494 s each on 8 vCPUs (AMD EPYC).", "r²SCAN+rVV10 relaxation of a molecule in our DFT code, with the learned potential OrbMol-v2 choosing the steps, 4 runs (2 to 43 atoms): 12 to 61 s each on 16 vCPUs (AMD EPYC).", "r²SCAN+rVV10 single point of a molecule in our DFT code, with a search for lower electronic states, 2 runs (15 to 43 atoms): 29 to 76 s each on 16 vCPUs (AMD EPYC).", "rev-vdW-DF2 single point of a molecule in our DFT code, with a search for lower electronic states, 2 runs (15 to 43 atoms): 20 to 46 s each on 16 vCPUs (AMD EPYC).", "RPBE single point of a molecule in our DFT code, with a search for lower electronic states, 2 runs (15 to 43 atoms): 13 to 28 s each on 16 vCPUs (AMD EPYC).", "HSE06-D3(BJ) single point of a molecule in our DFT code, with a search for lower electronic states (15 atoms): 19 s on one H200.", "ωB97M-V single point of a molecule in our DFT code, with a search for lower electronic states, 2 runs (15 to 43 atoms): 22 to 42 s each on one H200.", "r²SCAN+rVV10 single point of a molecule in our DFT code, with a search for lower electronic states, 2 runs (2 to 4 atoms): 32 to 34 s each on 8 vCPUs (AMD EPYC).", "rev-vdW-DF2 single point of a molecule in our DFT code, with a search for lower electronic states, 2 runs (2 to 4 atoms): 18 to 21 s each on 8 vCPUs (AMD EPYC).", "RPBE single point of a molecule in our DFT code, with a search for lower electronic states, 2 runs (2 to 4 atoms): 9 to 11 s each on 8 vCPUs (AMD EPYC).", "HSE06-D3(BJ) single point of a molecule in our DFT code, with a search for lower electronic states, 2 runs (2 to 4 atoms): 19 to 23 s each on 8 vCPUs (AMD EPYC).", "ωB97M-V single point of a molecule in our DFT code, with a search for lower electronic states, 2 runs (2 to 4 atoms): 58 to 66 s each on 8 vCPUs (AMD EPYC).", "HSE06-D3(BJ) single point of a molecule in our DFT code, with a search for lower electronic states (43 atoms): 21 s on one H100."]}